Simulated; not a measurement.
{"formula": "KMnIn2Cl5", "space_group": "Cmc2_1", "property": "orbital make-up of the electronic states", "method": {"name": "r²SCAN+U+rVV10 (U = 1.7 eV on Mn), with Löwdin's projections of the states", "program": "our DFT code", "known_error": "In our tests on eleven compounds of Cr to Ni, VASP's U, which acts on other orbitals than our DFT code's, gave the d states 1 to 9 points more of the valence edge, in one made the lowest empty state another band's, and moved the d states' centre up by up to 0.4 eV and the anion's p down by up to 0.6 in the five where those were compared, while another choice of orbitals often changes a share by 10 to 60% of itself."}, "notes": ["Our DFT code projects the states on free atoms' orbitals, made orthogonal by Löwdin's method, and our own script averages over energy, so counts and shares are approximate.", "A shell's centre is the mean energy of the middle 80% of its filled states, over all its element's atoms, and its marks are the means around their 10% and 90% points. Its count includes its share of the bonds, so a formally empty shell has one too.", "Energies are from the valence-band top, and states are counted down to −12 eV, or −17 for K 3p, In 5s, In 5p and Cl 3p. A shell may have gaps between its marks, so its centre is a mean and needn't be a level. Weight in a distant band can pull a mark far out, and the centre too.", "The U lowers the filled states of the shell that it acts on and raises the empty ones, so these figures depend on its size.", "The shares of the highest filled and the lowest empty state are means over any states that are degenerate with them. Those within 0.3 eV can differ, since a flatter band nearby can outweigh that state.", "The rest of the states lies in shells that aren't named, such as most elements' outer s, or in no orbital, as between the atoms. Most metals' empty p shells aren't projected on, so their neighbours' counts and shares take in part of that weight.", "These states are calculated without spin–orbit coupling, which would split In 5p.", "The remaining notes are on the crystal's structure and ground state.", "In our tests on five chlorides and bromides, the gap in r²SCAN with a U was up to 1.5 eV too narrow.", "r²SCAN+U+rVV10 can choose the wrong magnetic order, or give one to a crystal that really has none."], "caution": "The crystal's structure or ground state is in some doubt; see the notes after the results.", "structure": {"cell": {"a": 4.228, "b": 17.925, "c": 13.196}, "sites": [["K", "4a", 0, 0.2214, 0], ["Mn", "4a", 0, 0.4785, 0.4404], ["In", "4a", 0, 0.1005, 0.686], ["In", "4a", 0, 0.1548, 0.2993], ["Cl", "4a", 0, 0.0482, 1.0319], ["Cl", "4a", 0, 0.2748, 0.6682], ["Cl", "4a", 0, 0.3913, 1.0115], ["Cl", "4a", 0, 0.3497, 0.3655], ["Cl", "4a", 0, 0.4698, 0.7699]], "relaxed_in": "r²SCAN+U+rVV10 (U = 1.7 eV on Mn)", "starting_structure": "a calculated one from the Alexandria database"}, "values": {"filled_shells": {"K 3p": {"electrons_per_atom": 6.0, "centre_eV": -12.8, "lower_mark_eV": -12.9, "upper_mark_eV": -12.7}, "Mn 3d": {"electrons_per_atom": 5.2, "centre_eV": -3.68, "lower_mark_eV": -4.9, "upper_mark_eV": -1.7}, "In 5s": {"electrons_per_atom": 1.9, "centre_eV": -2.16, "lower_mark_eV": -4.8, "upper_mark_eV": -0.2}, "In 5p": {"electrons_per_atom": 0.8, "centre_eV": null, "lower_mark_eV": null, "upper_mark_eV": -1.7}, "Cl 3p": {"electrons_per_atom": 5.6, "centre_eV": -2.96, "lower_mark_eV": -4.6, "upper_mark_eV": -1.6}}, "shares_within_0.3_eV_of_the_valence_band_top_percent": {"In 5s": 52, "Cl 3p": 42, "In 5p": 2, "Mn 3d": 1, "the rest": 2}, "shares_within_0.3_eV_of_the_conduction_band_bottom_percent": {"In 5p": 70, "Mn 3d": 7, "Cl 3p": 5, "In 5s": 1, "the rest": 17}, "shares_of_the_highest_filled_state_percent": {"In 5s": 53, "Cl 3p": 42, "Mn 3d": 2, "In 5p": 2, "the rest": 1}, "shares_of_the_lowest_empty_state_percent": {"In 5p": 73, "Mn 3d": 5, "Cl 3p": 4, "the rest": 18}}, "ground_state": {"method": "r²SCAN+U+rVV10", "program": "our DFT code", "energy_above_hull_meV_per_atom": 65, "magnetic_order": "antiferromagnetic"}, "notes_on_the_results": {"notes": ["Part of In 5p lies far down, among the s bands, which pull its lower mark down to −15.1 eV, and can pull its centre too, which comes out at −5.19 eV, so neither is given as a value.", "The highest energy at which K 3p holds most of the states is −12.70 eV, and the next band begins 7.50 eV above that.", "The remaining notes are on the crystal's structure and ground state.", "The crystal's relaxation moved far from the starting structure."]}, "run_times": {"this_property": ["Our DFT code, r²SCAN+U+rVV10 single point with density of states (36 atoms, 3×3×3 k-mesh, 245-point k-mesh for the density of states, spin-polarised): 9.4 min on 16 vCPUs (Intel Xeon)."]}}